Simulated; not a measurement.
{"formula": "SrCuAs", "space_group": "P6_3/mmc", "property": "shifts of the vibrations at Γ with pressure", "method": {"name": "harmonic modes at Γ, from force constants by perturbation theory in r²SCAN, in cells with 1% less and more volume, with the shape and atoms relaxed", "program": "The DFT code, with our own scripts for the modes and their slopes", "known_error": "In our tests on 14 insulators without moments, half of 62 measured slopes, all under 10 cm⁻¹ per GPa, were met within 0.4, and nine in ten within 1.1."}, "notes": ["A Grüneisen parameter is −d ln ν/d ln V, and a slope is that times the frequency over the bulk modulus, both at zero pressure and 0 K.", "In our tests, two codes' Grüneisen parameters differed by up to 0.15 for lines above 170 cm⁻¹, and mostly by up to 0.4 for those from 90 to 150, and none under 90 was compared. For a line near 90 cm⁻¹ that pressure softens fast, they were −5.9 and −4.4.", "Polar modes are taken at their transverse frequencies."], "caution": "The crystal's structure or ground state is in some doubt; see the notes after the results.", "values": {"highest_mode_slope_cm-1_per_GPa": 6.5, "highest_mode_gruneisen_parameter": 2.03, "least_gruneisen_parameter_of_modes_from_50_cm-1": 0.1, "modes": [{"frequency_cm-1": 81, "symmetry": "E2g", "allowed_in": "Raman", "gruneisen_parameter": 2.0, "slope_cm-1_per_GPa": 2.6, "kinetic_energy_and_motion": "Cu 53%, As 47%"}, {"frequency_cm-1": 97, "symmetry": "E2u", "allowed_in": "neither Raman nor infrared", "gruneisen_parameter": 2.0, "slope_cm-1_per_GPa": 3.1, "kinetic_energy_and_motion": "Sr 100%"}, {"frequency_cm-1": 110, "symmetry": "B1g", "allowed_in": "neither Raman nor infrared", "gruneisen_parameter": 1.1, "slope_cm-1_per_GPa": 1.9, "kinetic_energy_and_motion": "Cu 84%, As 16%"}, {"frequency_cm-1": 121, "symmetry": "A2u", "allowed_in": "infrared", "gruneisen_parameter": 0.1, "slope_cm-1_per_GPa": 0.1, "kinetic_energy_and_motion": "Cu 57%, As 43%"}, {"frequency_cm-1": 123, "symmetry": "E1u", "allowed_in": "infrared", "gruneisen_parameter": 2.1, "slope_cm-1_per_GPa": 4.1, "kinetic_energy_and_motion": "Sr 61%, Cu 25%"}, {"frequency_cm-1": 138, "symmetry": "A2u", "allowed_in": "infrared", "gruneisen_parameter": 2.4, "slope_cm-1_per_GPa": 5.2, "kinetic_energy_and_motion": "Sr 61%, As 24%"}, {"frequency_cm-1": 139, "symmetry": "B1g", "allowed_in": "neither Raman nor infrared", "gruneisen_parameter": 0.6, "slope_cm-1_per_GPa": 1.4, "kinetic_energy_and_motion": "As 84%, Cu 16%"}, {"frequency_cm-1": 169, "symmetry": "B2u", "allowed_in": "neither Raman nor infrared", "gruneisen_parameter": 1.3, "slope_cm-1_per_GPa": 3.5, "kinetic_energy_and_motion": "Sr 100%"}, {"frequency_cm-1": 196, "symmetry": "E1u", "allowed_in": "infrared", "gruneisen_parameter": 2.07, "slope_cm-1_per_GPa": 6.5, "kinetic_energy_and_motion": "As 52%, Cu 47%; stretches Cu–As"}, {"frequency_cm-1": 199, "symmetry": "E2g", "allowed_in": "Raman", "gruneisen_parameter": 2.03, "slope_cm-1_per_GPa": 6.5, "kinetic_energy_and_motion": "As 53%, Cu 47%; stretches Cu–As"}], "bulk_modulus_GPa": 62, "percent_change_of_axes_for_1_percent_of_volume": {"a": 0.25, "c": 0.49}}, "structure": {"cell": {"a": 4.248, "c": 8.566}, "sites": [["Sr", "2a", 0, 0, 0], ["Cu", "2c", "1/3", "2/3", 0.25], ["As", "2d", "1/3", "2/3", 0.75]], "relaxed_in": "r²SCAN", "starting_structure": "a calculated one from the Materials Project"}, "ground_state": {"method": "r²SCAN", "program": "dft", "energy_above_hull_meV_per_atom": 0, "magnetic_order": "none"}, "notes_on_the_results": {"notes": ["A separate calculation of its harmonic spectrum, by frozen waves, found no imaginary mode at its own wavevectors.", "The remaining notes are on the crystal's structure and ground state.", "In r²SCAN, a gap as narrow as this crystal's is often half the real one, or less."]}, "run_times": {"this_property": ["r²SCAN relaxation in a fixed cell, 5 runs (6 atoms, 405 k-points, 1 step): 8 to 13 s each on 4 vCPUs, summing to 50 s.", "r²SCAN DFPT Γ-point phonons with their ground state, 3 runs (6 atoms, 405 k-points): 19 to 24 s each on 16 vCPUs (AMD EPYC), summing to 66 s.", "Together these used 21 vCPU-minutes."]}}